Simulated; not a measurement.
{"formula": "Fr2GaCl5", "space_group": "I4mm", "property": "spin–orbit splittings at the band edges", "method": {"name": "r²SCAN with spin–orbit coupling", "program": "dft", "known_error": "In our tests on 11 semiconductors with no atom heavier than tellurium, r²SCAN's split-off energies were typically 5% under the measured ones (in Carrier and Wei, arXiv:cond-mat/0403409), while its gaps are usually too narrow, and its spin splittings have had only one test against measurement (Sakano et al., arXiv:1205.3005)."}, "notes": ["The bands, and so the gap, were made self-consistent with spin–orbit coupling, with no atom moved.", "The remaining notes are on the crystal's structure and ground state.", "Nearly all the compounds of Fr from which the hull is built are copies of like elements' compounds, so a missing competing phase is likelier than usual.", "The gap of a halide in r²SCAN+rVV10 is typically 25 to 35% too narrow, by our tests."], "structure": {"cell": {"a": 7.509, "c": 9.826}, "sites": [["Fr", "4b", 0, 0.5, 0], ["Ga", "2a", 0, 0, 0.204], ["Cl", "2a", 0, 0, 0.9782], ["Cl", "8c", 0.2145, 0.2145, 0.2543]], "relaxed_in": "r²SCAN+rVV10", "starting_structure": "a guess, made by putting other elements into another crystal's structure, with its cell estimated from like compounds, by learned potentials and a fit to DFT's volumes"}, "values": {"r²SCAN_gap_without_the_coupling_eV": 4.02, "r²SCAN_gap_with_the_coupling_eV": 4.02, "valence_top_at": "Γ", "conduction_bottom_at": "Γ", "valence_spin_splitting_meV": 0, "valence_spin_splitting_coefficient_α_eV_Å": "under 0.05", "conduction_spin_splitting_meV": 0, "conduction_spin_splitting_coefficient_α_eV_Å": "under 0.05"}, "ground_state": {"method": "r²SCAN+rVV10", "program": "dft", "energy_above_hull_meV_per_atom": 36, "magnetic_order": "none"}, "notes_on_the_results": {"notes": ["Without the coupling, neither edge is a threefold level that lies clear of the other bands, so no split-off energy is given.", "Spins at the valence edge: the band's two branches lie within 1 meV of each other. Near Γ they have no splitting that is linear in k, or one with a coefficient under 0.05 eV Å. The fit gives about 0.008, which is too small to be resolved here.", "Spins at the conduction edge: the band's two branches lie within 1 meV of each other. Near Γ they have no splitting that is linear in k, or one with a coefficient under 0.05 eV Å. The fit gives about 0.007, which is too small to be resolved here."]}, "run_times": {"this_property": ["r²SCAN single point, 2 runs (8 atoms): 14 s (45 k-points) and 24 s (5×5×5 k-mesh) on 4 vCPUs (Intel Xeon).", "r²SCAN single point with band energies, 2 runs (8 atoms, 45 k-points): 14 s (bands at 3 k-points) and 32 s (bands at 37 k-points) on 4 vCPUs (Intel Xeon).", "r²SCAN+SOC single point with band energies (8 atoms, 45 k-points, with a search for the band edges over many further k-points): 2.9 min on 16 vCPUs (Intel Xeon).", "Together these used 51 vCPU-minutes."]}}